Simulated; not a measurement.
{"material": "amorphous SiO₂/largely crystalline HfO₂ with an oxide layer of 75% Dy and 25% Sm", "family": "dipole layers between amorphous silica and largely crystalline hafnia", "design": {"dopant": "Dy", "codopant": "Sm", "share": 25}, "added_cations_1e14_per_cm2": {"Dy": 5.44, "Sm": 1.81}, "method": "Learned potentials made this structure. NEP89 quenched the two films, and PET-MAD relaxed them, and then, with every mass set to 25 u, melted the middle of the stack at 5000 K, held it at 3200 K for 4.5 ps, cooled it to 1400 K in 9 ps and then to 100 K, and relaxed it. r²SCAN in our DFT code at 500 eV (PAW, Γ point, dipole correction) then relaxed it for up to 12 steps, towards 0.12 eV/Å. Atoms tagged 0 stayed where the potentials put them, and those tagged 2 moved as one body. The undoped stacks' and crystalline oxides' values were calculated beforehand in our DFT code, with the same PAW files. A threshold shift is the vacuum step of a blank, which is the same stack with a layer of HfO₂, less this stack's. The learned potential is poor for open 4f shells, so it melted Y in place of Dy, and only the DFT relaxation tells the two apart. There Dy is trivalent, with its 4f electrons held in the core, so their levels are left out of the gap. The learned potential is poor for open 4f shells, so it melted Y in place of Sm, and only the DFT relaxation tells the two apart. There Sm is trivalent, with its 4f electrons held in the core, so their levels are left out of the gap.", "check_against_measurements": "This method missed its check: for six elements, differences between mean shifts were 0.32 V off, where 0.25 was allowed and predicting no change gives 0.44. That supports a large change's direction, and not its size. The other quantities are unchecked. Measured with Dy alone, in other stacks: about −0.25 V from a 1 nm cap, of which an unknown share reached the interface (Van Elshocht et al., Journal of Vacuum Science and Technology B 27, 209, 2009). No measured shift was compared for Sm.", "limits": "There is no silicon channel, gate metal or fixed charge, and the layer was put at the interface by hand. The potentials have no explicit long-range electrostatics. PET-MAD's energies favour large dipoles more than r²SCAN's do, so it probably exaggerates differences between layers. The slab's free faces can set its gap. The melt's height is fixed by an assumed volume for each oxide, which the added thickness mostly repeats.", "note": "This is one small glass. Its step scatters from glass to glass by 0.6 to 1.2 V, depending on the layer, so only the mean of many is a prediction. A state's shares are as our DFT code divides it among the atoms, and another division would give other shares.", "caution": "Some of these results are doubtful; see the notes after them.", "zero_of_the_shifts": "The blank only adds HfO₂ to HfO₂, which should shift nothing, yet its vacuum step lies 0.26 ± 0.05 V from that of the stack with no layer, for an unknown cause. So the zero of these shifts is unsure by about that much, and those from the blank were mostly more negative than the measured ones.", "threshold_shift_of_all_cells_V": {"mean": -0.396, "standard_error": 0.062, "cells": 128, "mean_from_the_stack_with_no_layer": -0.131}, "r2SCAN": {"vacuum_step_hafnia_less_silica_eV": -1.06, "slab_gap_eV": 4.109, "highest_filled_state_shares": {"O": 0.95, "Si": 0.02, "Hf": 0.01, "Dy": 0.03, "Sm": 0.0}, "lowest_empty_state_shares": {"O": 0.4, "Si": 0.0, "Hf": 0.6, "Dy": 0.0, "Sm": 0.0}, "threshold_shift_V": -0.636, "largest_force_left_eV_per_angstrom": 0.328, "dopants": {"Dy": {"effective_coordination_number": 4.94, "oxygen_bond_angstrom": 2.239, "share_of_its_oxygens_on_Si": 0.52, "share_of_its_oxygens_on_Hf": 0.48}, "Sm": {"effective_coordination_number": 5.6, "oxygen_bond_angstrom": 2.323, "share_of_its_oxygens_on_Si": 0.25, "share_of_its_oxygens_on_Hf": 0.75}}, "Si_O_Si_bridges": 43, "oxygens_on_one_Si": 10, "O_O_bonds": 0}, "structure_from_the_learned_potentials": {"cell_angstrom": [10.5, 10.5, 29.0], "elements": "O O O O O Si Si O O O O O O O Si O O Si O O O Si Si Si Si O O Si O O O Si O Si O O O O O O O Si O O O Si O Si O O Si Si O O Si O Si O O Si Si O O O Si O Si O O Si O Si O O O O Hf Hf O Hf Hf O O O O O O O O Hf O O Hf Hf O Hf O Hf Hf O O O Hf O Hf Hf O Hf O Hf O O O O Hf O Hf Hf O Hf O Hf O Hf O O O O O O O O O O O O O O O Hf Hf Hf O O Dy O Sm Dy Dy O O Sm O O Dy O Dy Dy O O O O O O", "tags": "00010000110000011110000101110100111110010010011010111110110100111001111021121221221111122221212221111121122211212212122211121112221211222121211211111111111111111111", "positions_angstrom": [[8.595, 2.858, 5.118], [7.49, 2.323, 7.428], [4.572, 2.184, 7.712], [4.895, 7.151, 11.906], [8.938, 7.068, 8.369], [7.246, 3.088, 6.019], [4.482, 1.883, 6.123], [7.182, 4.684, 6.301], [8.686, 3.092, 11.828], [4.424, 10.134, 10.053], [0.291, 10.341, 7.782], [3.583, 8.041, 5.666], [9.866, 8.601, 6.076], [5.073, 6.066, 6.23], [10.054, 2.414, 5.72], [10.444, 5.002, 11.49], [2.408, 6.139, 12.035], [4.973, 0.743, 11.155], [4.212, 3.621, 14.89], [5.875, 2.416, 5.439], [7.478, 7.368, 6.268], [3.532, 6.531, 6.27], [8.811, 2.454, 8.35], [7.35, 8.269, 14.262], [6.568, 6.095, 6.804], [9.109, 3.694, 9.323], [2.622, 1.298, 9.068], [2.979, 4.696, 14.992], [2.935, 6.519, 7.79], [3.347, 4.168, 9.496], [10.207, 0.818, 5.382], [3.209, 9.513, 6.254], [6.942, 6.775, 13.442], [0.495, 9.232, 11.063], [1.856, 0.06, 14.086], [2.778, 5.368, 16.453], [8.981, 1.131, 9.334], [2.65, 5.409, 5.456], [6.499, 6.269, 8.426], [4.584, 2.19, 10.476], [4.184, 0.282, 5.878], [2.167, 3.931, 5.997], [1.31, 6.055, 9.654], [8.343, 9.506, 7.895], [10.048, 2.59, 7.33], [7.712, 6.657, 9.461], [6.51, 0.784, 11.492], [9.527, 10.202, 8.792], [8.098, 5.535, 10.557], [0.786, 3.398, 5.294], [3.568, 6.934, 12.803], [3.35, 10.082, 13.718], [1.888, 9.484, 10.246], [1.682, 4.084, 14.289], [0.986, 6.202, 11.238], [2.064, 4.099, 7.632], [2.995, 10.189, 9.262], [3.178, 8.41, 13.432], [1.741, 9.798, 5.658], [9.088, 4.271, 10.861], [8.673, 8.107, 7.1], [3.147, 9.31, 7.856], [0.474, 7.692, 11.675], [4.026, 0.416, 12.502], [6.458, 7.638, 12.053], [3.262, 2.797, 5.592], [2.335, 5.307, 8.702], [7.091, 7.726, 10.558], [6.835, 9.032, 12.837], [3.737, 2.553, 9.134], [9.793, 9.185, 9.971], [0.245, 10.005, 6.192], [3.952, 2.734, 23.816], [2.215, 8.454, 18.796], [2.196, 2.133, 16.468], [1.51, 2.733, 23.876], [8.855, 0.994, 19.799], [2.66, 4.483, 23.45], [9.16, 7.982, 21.862], [0.732, 9.703, 18.268], [0.071, 6.232, 22.352], [9.2, 9.738, 23.812], [7.843, 6.081, 19.881], [5.143, 6.266, 20.191], [2.082, 0.654, 18.8], [4.704, 9.752, 20.097], [2.168, 8.0, 16.26], [9.2, 2.737, 23.814], [6.758, 2.735, 23.869], [2.659, 0.982, 23.449], [6.44, 0.985, 22.051], [5.294, 4.423, 18.323], [7.906, 4.484, 23.443], [3.912, 4.513, 19.754], [1.51, 9.731, 23.875], [0.073, 2.734, 22.346], [9.162, 0.991, 21.858], [1.052, 2.543, 18.099], [3.735, 1.155, 19.741], [7.579, 7.907, 18.169], [0.284, 4.552, 18.167], [10.108, 1.054, 18.224], [2.659, 7.981, 23.452], [2.721, 6.023, 19.204], [1.435, 6.605, 17.546], [5.321, 6.235, 22.342], [6.435, 4.485, 22.052], [7.906, 7.984, 23.444], [9.301, 1.288, 14.171], [6.454, 2.737, 18.3], [3.912, 0.985, 21.864], [10.311, 7.856, 18.211], [6.759, 6.235, 23.867], [3.952, 9.737, 23.821], [8.958, 7.86, 19.733], [3.911, 7.989, 21.865], [3.756, 7.812, 19.748], [7.909, 0.985, 23.441], [1.188, 0.984, 22.06], [0.075, 9.732, 22.345], [10.314, 6.237, 20.295], [9.266, 4.55, 19.705], [10.171, 2.773, 16.332], [5.322, 2.734, 22.343], [5.112, 2.682, 20.218], [7.879, 2.839, 19.744], [10.395, 2.741, 20.179], [1.186, 4.485, 22.064], [1.512, 6.232, 23.882], [3.955, 6.235, 23.818], [7.796, 9.724, 20.027], [6.76, 9.735, 23.87], [8.893, 8.522, 14.506], [10.326, 9.745, 20.138], [9.157, 4.491, 21.859], [3.908, 4.489, 21.862], [9.2, 6.234, 23.823], [7.553, 0.923, 18.039], [1.188, 7.979, 22.063], [9.497, 4.708, 16.307], [5.321, 9.736, 22.346], [6.475, 6.218, 18.303], [8.033, 4.656, 17.781], [6.437, 7.986, 22.053], [6.306, 4.6, 14.92], [4.912, 7.848, 18.082], [0.518, 8.586, 14.839], [8.553, 0.971, 12.137], [4.404, 7.726, 15.889], [4.223, 10.198, 15.084], [0.084, 6.341, 15.999], [6.323, 9.648, 18.458], [5.938, 6.107, 16.323], [6.374, 2.668, 16.27], [8.87, 0.923, 16.203], [8.373, 4.478, 14.802], [4.286, 1.705, 16.007], [0.881, 2.059, 14.541], [0.014, 10.32, 12.105], [3.826, 6.038, 14.17], [6.398, 8.673, 15.483], [0.065, 10.017, 16.339], [2.686, 3.014, 19.303], [4.927, 1.185, 18.094]]}, "structure_after_r2SCAN": {"cell_angstrom": [10.5, 10.5, 29.0], "elements": "O O O O O Si Si O O O O O O O Si O O Si O O O Si Si Si Si O O Si O O O Si O Si O O O O O O O Si O O O Si O Si O O Si Si O O Si O Si O O Si Si O O O Si O Si O O Si O Si O O O O Hf Hf O Hf Hf O O O O O O O O Hf O O Hf Hf O Hf O Hf Hf O O O Hf O Hf Hf O Hf O Hf O O O O Hf O Hf Hf O Hf O Hf O Hf O O O O O O O O O O O O O O O Hf Hf Hf O O Dy O Sm Dy Dy O O Sm O O Dy O Dy Dy O O O O O O", "tags": "00010000110000011110000101110100111110010010011010111110110100111001111021121221221111122221212221111121122211212212122211121112221211222121211211111111111111111111", "positions_angstrom": [[8.595, 2.858, 5.118], [7.49, 2.323, 7.428], [4.572, 2.184, 7.712], [4.977, 7.642, 11.811], [8.938, 7.068, 8.369], [7.246, 3.088, 6.019], [4.482, 1.883, 6.123], [7.182, 4.684, 6.301], [8.622, 3.01, 11.624], [4.451, 10.136, 9.923], [0.291, 10.341, 7.782], [3.583, 8.041, 5.666], [9.866, 8.601, 6.076], [5.073, 6.066, 6.23], [10.054, 2.414, 5.72], [10.526, 4.857, 11.423], [2.544, 6.338, 11.66], [5.213, 0.738, 10.885], [4.248, 3.957, 14.508], [5.875, 2.416, 5.439], [7.478, 7.368, 6.268], [3.532, 6.531, 6.27], [8.811, 2.454, 8.35], [7.391, 8.617, 14.193], [6.568, 6.095, 6.804], [9.047, 3.779, 9.221], [2.612, 1.314, 9.088], [3.039, 5.031, 14.705], [2.935, 6.519, 7.79], [3.338, 4.178, 9.51], [10.207, 0.818, 5.382], [3.209, 9.513, 6.254], [7.048, 7.156, 13.326], [0.55, 9.119, 11.112], [2.334, 0.913, 13.397], [2.923, 5.772, 16.143], [9.063, 1.162, 9.316], [2.65, 5.409, 5.456], [6.499, 6.269, 8.426], [4.668, 2.207, 10.399], [4.184, 0.282, 5.878], [2.167, 3.931, 5.997], [1.186, 5.993, 9.526], [8.343, 9.506, 7.895], [10.048, 2.59, 7.33], [7.726, 6.669, 9.455], [6.78, 0.717, 10.872], [9.527, 10.202, 8.792], [8.152, 5.602, 10.592], [0.786, 3.398, 5.294], [3.562, 7.27, 12.504], [3.497, 10.334, 13.391], [1.881, 9.451, 10.217], [1.658, 4.54, 14.053], [1.004, 6.111, 11.126], [2.064, 4.099, 7.632], [2.988, 10.199, 9.241], [2.949, 8.717, 13.049], [1.741, 9.798, 5.658], [9.082, 4.258, 10.793], [8.673, 8.107, 7.1], [3.147, 9.31, 7.856], [0.366, 7.538, 11.542], [4.635, 0.35, 12.374], [6.576, 7.996, 11.949], [3.262, 2.797, 5.592], [2.335, 5.307, 8.702], [7.197, 7.857, 10.466], [7.124, 9.388, 12.69], [3.743, 2.566, 9.122], [9.763, 9.391, 10.132], [0.245, 10.005, 6.192], [4.226, 2.877, 23.31], [2.203, 8.471, 18.737], [2.383, 2.505, 16.057], [1.785, 2.876, 23.37], [9.112, 1.091, 19.288], [2.934, 4.625, 22.945], [9.434, 8.125, 21.356], [1.108, 9.808, 17.656], [0.346, 6.375, 21.846], [9.475, 9.88, 23.306], [8.084, 6.232, 19.425], [5.381, 6.383, 19.711], [2.387, 0.767, 18.231], [4.901, 9.9, 19.574], [2.173, 8.334, 16.244], [9.474, 2.88, 23.309], [7.033, 2.878, 23.363], [2.933, 1.125, 22.944], [6.714, 1.128, 21.545], [5.487, 4.556, 17.813], [8.18, 4.627, 22.937], [4.149, 4.617, 19.271], [1.785, 9.874, 23.369], [0.348, 2.877, 21.84], [9.437, 1.134, 21.352], [1.223, 2.664, 17.693], [3.988, 1.303, 19.241], [7.749, 8.008, 17.694], [0.48, 4.71, 17.721], [10.374, 1.065, 17.724], [2.934, 8.124, 22.946], [2.936, 6.114, 18.828], [1.431, 6.712, 17.467], [5.596, 6.378, 21.836], [6.71, 4.628, 21.546], [8.181, 8.126, 22.938], [9.499, 1.5, 13.765], [6.694, 2.889, 17.76], [4.186, 1.128, 21.358], [10.367, 8.165, 17.637], [7.034, 6.378, 23.362], [4.227, 9.88, 23.316], [9.145, 8.09, 19.238], [4.185, 8.131, 21.359], [3.935, 7.935, 19.334], [8.183, 1.128, 22.936], [1.462, 1.126, 21.554], [0.349, 9.875, 21.839], [10.618, 6.426, 19.678], [9.435, 4.698, 19.217], [10.282, 2.898, 15.982], [5.596, 2.877, 21.837], [5.38, 2.817, 19.715], [8.131, 2.986, 19.233], [10.645, 2.862, 19.661], [1.46, 4.628, 21.559], [1.787, 6.375, 23.377], [4.23, 6.378, 23.313], [7.992, 9.884, 19.479], [7.035, 9.878, 23.364], [8.852, 9.049, 14.674], [10.552, 9.898, 19.666], [9.431, 4.633, 21.354], [4.183, 4.631, 21.356], [9.475, 6.377, 23.318], [7.807, 1.131, 17.494], [1.462, 8.122, 21.557], [9.673, 4.832, 15.833], [5.596, 9.878, 21.84], [6.653, 6.357, 17.854], [8.197, 4.801, 17.292], [6.712, 8.128, 21.547], [6.435, 4.789, 14.541], [5.028, 7.953, 17.659], [0.556, 8.535, 14.504], [8.688, 0.85, 11.903], [4.325, 7.898, 15.627], [4.111, 10.22, 14.881], [0.226, 6.509, 15.672], [6.466, 9.811, 17.789], [6.069, 6.335, 15.89], [6.454, 2.897, 15.737], [9.17, 0.862, 15.72], [8.538, 4.814, 14.323], [4.374, 1.923, 15.494], [1.02, 2.41, 14.166], [0.18, 9.931, 12.413], [3.802, 6.396, 13.861], [6.337, 9.011, 15.316], [0.574, 10.343, 15.69], [2.887, 3.129, 18.894], [5.115, 1.406, 17.55]]}, "notes_on_the_results": {"known_limit": "Where our DFT code holds a lanthanide's 4f shell in the core, it uses pslibrary's PAW files with an added f projector. That projector was set by agreement with VASP, so a repeat in VASP isn't wholly independent. "}, "run_times": ["melt and quench of 2 cells with the learned potential PET-MAD, 64 runs (164 atoms): 2,102 to 5,793 s each on 4 vCPUs (AMD EPYC, Intel Xeon).", "r²SCAN relaxation in our DFT code, 128 runs (164 atoms): 162 to 1,256 s each on 16 vCPUs (AMD EPYC, Intel Xeon).", "HSE06 single point in our DFT code, 4 runs (164 atoms): 432 to 1,277 s each on 16 vCPUs (AMD EPYC, Intel Xeon)."]}